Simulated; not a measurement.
{"step": "CH2CHCHCH2* → CH2CHCHCH* + H*", "face": "θ-CuAl₂(001)", "about": "Part of a network of reactions for the thermal atomic layer deposition of CuAl2 on itself. The slab was cut from the crystal at rev-vdW-DF2's lattice (a = 6.044, c = 4.870 Å), and is 7.1 Å thick, with its lowest 55% of atoms held and Al outermost. In rev-vdW-DF2 it had the lowest surface energy of 29 endings of 9 low-index faces that aren't polar, each in its smallest cell, at chemical potentials midway between those of the film's equilibria with its two neighbouring solids. In rev-vdW-DF2's tests of this slab with Cl, CO and an adatom, a finer k-mesh than the energies' moved an energy of adsorption by up to 0.07 eV (5.8%), a wider cell (where the site was the same) by 0.02 eV (1.8%), and more held layers by 0.10 eV (8.0%), where the percentages are of those energies' mean size. The film is taken to be this form of the crystal, though it may grow in another, or be amorphous.", "method": "Plane-wave PAW DFT in our DFT code. rev-vdW-DF2 made the structures and vibrations, from starts that learned potentials proposed, and r²SCAN+rVV10, optB88-vdW and RPBE are single points on those structures. optB88-vdW is close kin to rev-vdW-DF2, so their agreement shows little, and RPBE has no dispersion, so it binds large fragments too weakly. A star marks what is adsorbed. Each fragment is alone in its cell on a clean face, where a film that grows is crowded and rough. Energies are electronic, with no zero-point energy unless they say so. The slab is Al64Cu24, with its lowest 48 atoms held, in a cell of 1.46 nm² by 25 Å, with a dipole correction. Its k-mesh is 3×3 for structures and 3×3 for energies, which are extrapolated from a Gaussian smearing of 0.2 eV. Each energy had a search for lower electronic states. rev-vdW-DF2's also tested for a magnet, and the other methods have spin only where it found one. Wavenumbers are with the slab held still, so by the reduced mass the stretch of a bond to one of its atoms is too low, by up to about half where that atom is much the lighter. Reactants and products are each at their lowest found, and apart, from runs that aren't among those timed here. Free molecules and solids were relaxed in rev-vdW-DF2 too, in cells and meshes of their own, and each method has one cutoff for them and the slab. Atoms count as bonded within 1.22 times the sum of their covalent radii plus 0.1 Å, and hollows of different stacking aren't told apart.", "search": "The learned potential PET-MAD began 18 scans and 40 guesses with the bonds half made, and refined the lowest, which it also tried at 24 other places. Another learned potential climbed from 32 copies of the lowest tops. DFT tried 4 of the lowest paths, and a lower one may exist. Moves between sites and conformers are taken to be faster than the step. One calculator jumped between all these structures, which is the likely cause of any warning on its trajectory's energy.", "known_errors": ["Against 15 barriers of small molecules on Ru, Rh, Ir and NiAl, derived from measurements (three are those of functionals that match molecular beams, one of them RPBE), the mean absolute error was 0.41 eV (46% of the mean size) in rev-vdW-DF2, 0.50 (55%) in r²SCAN+rVV10, 0.35 (39%) in optB88-vdW and 0.16 (18%) in RPBE. On average rev-vdW-DF2 put the 7 from the gas 0.56 eV (77%) too low, the 5 splittings on the surface 0.29 eV (31%) too low and the 3 recombinations 0.28 eV (22%) too high. In rev-vdW-DF2, 29 differences between them of over 0.2 eV (0.87 on average) were 58% off, and 86% had the right sign. So rev-vdW-DF2 missed our pass mark (0.2 eV and 25%, with differences under 50% off and 85% right in sign). RPBE met it. Trends between faces are barely tested. No measured case had a halogen, a precursor or a large ligand, or was on Mo or a silicide.", "A random 162 steps were searched again on PET-MAD alone, about three times as hard and from another seed. In rev-vdW-DF2 its top was over 0.1 eV lower (about 14% of a typical barrier) in 24, and that much higher in 11. Only 10 of the lower ones were converged saddles that lead to the products, and those were at most 0.5 eV lower.", "As a test of the program alone, VASP made r²SCAN+rVV10 single points on the same structures for 1099 steps of smaller fragments without spin. Its barriers differed from our DFT code's by a mean 0.004 eV (0.6% of their mean size), and by at most 0.03."], "outcome": "The top is a saddle that was converged on DFT's forces, with a negative curvature along its mode. DFT relaxations from its two sides gave the structures before and after it. Those could stop at 0.05 eV/Å, so either may be a shelf and no true minimum.", "top_above_the_reactants_eV": {"rev-vdW-DF2": 1.69, "r²SCAN+rVV10": 1.73, "optB88-vdW": 1.72, "RPBE": 1.8, "range": "0.11 eV, 6% of their mean size (0.04 eV without RPBE)"}, "top_above_the_free_molecule_eV": {"rev-vdW-DF2": -0.12, "r²SCAN+rVV10": -0.22, "optB88-vdW": -0.18, "RPBE": 0.91, "range": "1.13 eV, 316% of their mean size (0.10 eV without RPBE)", "signs": "differ, but only by RPBE's"}, "reaction_energy_eV": {"rev-vdW-DF2": 0.49, "r²SCAN+rVV10": 0.52, "optB88-vdW": 0.46, "RPBE": 0.45, "range": "0.07 eV, 15% of their mean size (0.06 eV without RPBE)", "signs": "agree"}, "rates": {"about": "By transition-state theory, at kT/h over the highest in free energy of the top and the two sides, with no tunnelling, diffusion or count of equivalent paths. Where two fragments meet, a constant is per site, and is to be multiplied by both coverages. The adsorbate's atoms vibrate harmonically on a rigid slab, with imaginary modes and those under 50 cm⁻¹ raised to that, which understates the entropy of what is loosely bound.", "°C": [200, 300, 400], "forward": {"rev-vdW-DF2_zero_point_change_to_the_top_eV": -0.18, "rev-vdW-DF2_prefactor_over_the_top_at_300_°C_per_s": "1.4e+13", "log10_rate_constant_per_s": {"rev-vdW-DF2": [-3.0, -0.1, 1.9], "r²SCAN+rVV10": [-3.4, -0.5, 1.6], "optB88-vdW": [-3.4, -0.4, 1.7], "RPBE": [-4.2, -1.1, 1.1], "range": [1.2, 1.0, 0.8], "range_without_RPBE": [0.4, 0.4, 0.3]}}, "backward": {"rev-vdW-DF2_zero_point_change_to_the_top_eV": -0.06, "rev-vdW-DF2_prefactor_over_the_top_at_300_°C_per_s": "3.6e+12", "log10_rate_constant_per_s": {"rev-vdW-DF2": [0.3, 2.5, 4.0], "r²SCAN+rVV10": [0.3, 2.4, 4.0], "optB88-vdW": [-0.3, 1.9, 3.5], "RPBE": [-1.2, 1.2, 2.9], "range": [1.5, 1.3, 1.1], "range_without_RPBE": [0.6, 0.6, 0.5]}}, "from_the_gas": {"about": "Of an ideal gas that is trapped at every collision, and then either leaves or takes this step, on 15 sites a nm².", "collisions_per_site_and_s_at_10_Pa": [11000.0, 10000.0, 9200.0], "log10_chance_per_collision": {"rev-vdW-DF2": [-2.5, -3.0, -3.3], "r²SCAN+rVV10": [-1.5, -2.1, -2.6], "optB88-vdW": [-2.0, -2.5, -2.9], "RPBE": [-13.6, -12.1, -11.1], "range": [12.1, 10.0, 8.5], "range_without_RPBE": [1.0, 0.9, 0.7]}}}, "in_rev-vdW-DF2": {"apart": {"CH2CHCHCH2*": "C to 1 Al (×4)", "CH2CHCHCH*": "C to 2 Al; C to 1 Al (×2)", "H*": "H to 1 Al"}, "along_the_path": {"before": {"eV_against_the_top_on_the_structures_mesh": -1.71, "parting_C8–H9_Å": 1.11, "bonded": "C to 1 Al (×4)"}, "top": {"eV_against_the_top_on_the_structures_mesh": 0.0, "parting_C8–H9_Å": 1.87, "bonded": "C to 1 Al (×4); H to 1 Al and 1 Cu"}, "after": {"eV_against_the_top_on_the_structures_mesh": -0.38, "parting_C8–H9_Å": 2.55, "bonded": "C to 1 Al (×3); C to 2 Al; H to 1 Al and 1 Cu"}}, "at_the_top": {"bonds_to_the_slab_Å": {"C1–Al(s)": [2.01], "C4–Al(s)": [2.04], "C6–Al(s)": [2.17], "C8–Al(s)": [1.98], "H9–Cu(s)": [1.63], "H9–Al(s)": [1.97]}, "own_bonds_Å": {"C1–C4": 1.53, "C4–C6": 1.53, "C6–C8": 1.42}, "bader_charge_e": -2.73, "bader_charges_e": {"C1": -0.64, "C4": -0.59, "C6": -0.45, "C8": -0.69}, "work_function_eV": {"clean": 4.06, "with_it": 4.04}, "d_band_centre_of_the_bonded_atoms_when_clean_eV": -3.8, "largest_move_of_a_slab_atom_Å": 0.58, "wavenumbers_cm-1": "532i 137 196 228 325 348 427 474 500 536 556 610 769 868 898 940 995 1059 1080 1139 1168 1215 1254 1322 1377 2837 2884 2886 2946 2970", "structure_Å": "C1 0.00 0.00 2.09; H2 -0.69 -0.44 2.84; H3 0.30 0.99 2.48; C4 1.24 -0.88 1.90; H5 2.01 -0.64 2.65; C6 0.92 -2.37 2.06; H7 0.20 -2.57 2.87; C8 1.95 -3.34 1.89; H9 1.72 -4.51 0.46; H10 1.85 -4.25 2.51; Al(s) -0.93 0.41 0.36; Al(s) 2.14 -0.43 0.13; Al(s) -0.23 -2.83 0.27; Al(s) 3.33 -3.38 0.48; Cu(s) 1.02 -4.62 -1.01"}}, "notes": ["No barrier was sought between the gas and its adsorbed state."], "run_times": ["a search for a fragment's poses with the learned potential PET-MAD (98 atoms): 1,029 s on 16 vCPUs (Intel Xeon).", "a search for a step's saddles with the learned potential PET-MAD (98 atoms): 1,475 s on 16 vCPUs (Intel Xeon).", "rev-vdW-DF2 search for a saddle and its ends in our DFT code, with the learned potential PET-MAD choosing the steps, 2 runs (98 atoms): 1,029 to 1,048 s each on 16 vCPUs (AMD EPYC, Intel Xeon).", "rev-vdW-DF2 relaxation of a slab in our DFT code (88 atoms): 45 s on 16 vCPUs (AMD EPYC).", "rev-vdW-DF2 single point on a slab in our DFT code, with a search for lower electronic states, 3 runs (88 to 98 atoms): 29 to 349 s each on 16 vCPUs (AMD EPYC).", "r²SCAN+rVV10 single point on a slab in our DFT code, with a search for lower electronic states, 2 runs (88 to 98 atoms): 112 to 173 s each on 16 vCPUs (AMD EPYC).", "optB88-vdW single point on a slab in our DFT code, with a search for lower electronic states, 2 runs (88 to 98 atoms): 32 to 52 s each on 16 vCPUs (AMD EPYC).", "RPBE single point on a slab in our DFT code, with a search for lower electronic states, 2 runs (88 to 98 atoms): 34 to 41 s each on 16 vCPUs (AMD EPYC).", "searches for saddles and their ends with a learned potential, and not DFT (98 atoms): 25 s on one shared H100.", "rev-vdW-DF2 force constants of an adsorbate by finite differences in our DFT code, 2 runs (98 atoms): 1,490 to 2,173 s each on 16 vCPUs (Intel Xeon)."]}